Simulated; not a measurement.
{"property": "capture of carriers at a defect's level", "host": "β-Si₃N₄", "formula": "Si3N4", "space_group": "P6_3/m", "defect": "P on a site of Si next to P on a site of Si", "symbol": "P_Si–P_Si", "level": "(-1/-2)", "series": ["Capture at the levels of P_Si–P_Si in β-Si₃N₄", "Capture at the (-1/-2) level of P_Si in β-Si₃N₄, alone and with a neighbouring defect"], "method": "Every value is calculated by DFT, and not measured, in our plane-wave PAW DFT code. Each is under its method's name: the screened hybrid HSE06; DD-r²SCAN, which is r²SCAN with a share of 1/ε∞ = 0.248 of unscreened exact exchange; the middle-range hybrid HISS; or plain r²SCAN, whose gap is too narrow. The cell has 168 sites, on r²SCAN's lattice, with one mean-value k-point and smooth cutoffs centred on 480 eV (HSE06 and HISS) and 510 eV (DD-r²SCAN and r²SCAN). Each charge's start came from a search of many sites, shapes and spins in r²SCAN and HSE06, on an earlier build. HSE06 relaxed those starts. To find two states that a downhill path joins, one charge's structure is then given the other charge and relaxed. Each method relaxed both states at those spins, and followed each along the line through the minima, with closed shells kept unpolarised. Lower electronic states were searched for at both minima's structures, and not at the other points. The points take a looser SCF tolerance than the default, which moved a test's energy by under 0.2 meV. Where the carrier leaves its orbital on the defect, the difference of the two curves is extended as a straight line. Levels have Kumagai and Oba's correction (Phys. Rev. B 89, 195205), and count from that method's own band edges. The ions beyond the cell are added, as a second vibration that a point charge displaces, to the relaxation energies, Huang–Rhys factors, light, barriers and cross-sections. Cross-sections follow Alkauskas, Yan and Van de Walle (Phys. Rev. B 90, 075202), on each method's anharmonic curves. All take HSE06's electron–phonon coupling with the bands within 26 meV of the edge, uncorrected for the cell's charge, and a point charge's Sommerfeld factor at HSE06's harmonic mean mass. That analysis is by our own code. There is no spin–orbit coupling, dispersion term, vibrational entropy or narrowing of the gap by vibrations.", "lab_check": {"result": "This kind missed most of the marks that were set before it was compared with measurements. Only its levels passed. The figures are HSE06's, mostly for Si, Ge and GaN, and no gate oxide or silicon nitride was checked.", "levels": "Passed in HSE06 and DD-r²SCAN, and missed in the other two. 55 of 57 were found, and missed by 0.13 eV on average (10% of the gap), and by up to 0.67. DD-r²SCAN's missed by 0.13, HISS's by 0.18 and r²SCAN's by 0.28. Differences within a host missed by 0.14 eV, which is 90% of their mean size, though those over 0.2 eV had the right sign in 93% of pairs. The only three in oxides (Ga₂O₃ and ZnO) were all about 0.4 eV too shallow (34 to 71% of their depth). HSE06's gaps of GaN and AlN are 8% too narrow, and the other hybrids' 5 to 16% too wide. Oxides' gaps may be further off.", "relaxation_energies": "Missed. 20 were too large by 0.17 eV on average (53% of the measured mean), as an offset and not a factor, and the other hybrids' were larger still. In GaN about 0.07 eV of that comes from how the measured ones are defined. Changes within a host were good to 28%, and those over 0.1 eV had the right sign in 96% of pairs. Ten phonon energies were 37% too low, largely as they leave out the ions beyond the cell.", "light": "Missed. All 16 energies were too low, by 0.45 eV on average (17%; DD-r²SCAN's missed by 12% and HISS's by 11%) and by up to 1.3 in ZnO, though changes over 0.2 eV within a host all had the right sign. Ten widths in GaN were within 11% on average, but their order was unreliable.", "cross_sections": "Missed badly. 30 of 44 got a value. The 16 that release under three times their relaxation energy were off by a median factor of 10, and by up to 10⁵. The other 14 were off by a median factor of about 6,000, and by up to 10¹⁰ or more, nearly all too low, as were all 7 at attractive centres.", "barriers": "Missed. The cross-sections' own had a value for only 11, which missed by 0.02 eV on average, or as much as their size. Of the 16 classical barriers on the curves, 8 were under 0.1 eV, and the rest were 0.12 to 2.3 eV. So a high barrier or a small cross-section here doesn't show that the real capture is slow."}, "known_error": "A random sample, of 69 levels of 25 defects, was repeated in HSE06 in a cell about twice as large, at one k-point. In gaps over 2 eV the levels moved by 0.3% of the gap on average, the relaxation energies by 1.5% of their mean and the barriers by 5% of theirs. In narrower gaps those were 1.3%, 7% and 27%, the last mostly in a few cases. Cross-sections typically moved under twofold, but at worst by over 10⁵ (in Ge). By the later, fuller set of those repeats, about one in nine distances between the minima, and one in seven Huang–Rhys factors, moved by 10% or more. Searching 26 crossings in all coordinates changed their barriers by about 20% of their mean, and lowered 5 by over 0.1 eV. In a small cell, VASP's HSE06 repeated 172 sums of the two relaxation energies to 0.3% of their mean in the wider gaps, and to 0.5% in the narrower. In one more it ended in another electronic state, and was 55% higher. A barrier that rests on an extended curve is rough. Searching 61 defects again, with three times the random moves, found a lower state at 7 of their 183 stable charges (4%).", "definitions": "Q is the mass-weighted distance along the straight line from the higher charge's minimum (x = 0) to the lower's (x = 1). A charge's relaxation energy is its energy at the other's structure above its own minimum. Its phonon energy is from the cell's curvature along Q about that minimum, and its Huang–Rhys factor counts the phonons in its relaxation. A barrier on the curves is the least classical energy at which the two states meet, with the carrier at its band's edge. Tunnelling or a crossing off the line can make a real activation energy far lower, and a repulsive centre's field adds to it. Marcus's is (released − λ)²/4λ, for the mean relaxation energy λ, where the two are within twofold. A capture is inverted if it releases more than the final charge's relaxation energy. Light's energies are vertical ones, between the level and that band's edge. They're given where they lie in the gap and both charges keep the carrier on the defect, and don't show that it glows. A width is at half height, for a Gaussian. It takes one vibration along the line for all those in the cell, and so is narrower than they would give wherever soft and stiff ones both take part. A cross-section is for direct capture by many phonons alone, into one final structure, and is the coefficient over √(3kT/m), with the density-of-states mass. It leaves out capture through excited or hydrogen-like states, other vibrations, Auger capture and light, so a real one can be far larger. The carrier is taken to be in its band, though many oxides trap holes by themselves. A host's atom between the sites, with an empty site beside it, has sometimes just swung aside by about 1 Å, with its bonds whole. A small v is a vacancy.", "notes_with_values_in_HSE06_unless_they_name_another_method": ["Some of these results are doubtful; see the notes after them."], "band_gap_eV": {"HSE06": 5.77, "DD-r²SCAN": 6.95, "HISS": 6.62, "r²SCAN": 4.99}, "level_above_valence_band_eV": {"HSE06": 4.28, "DD-r²SCAN": 4.92, "HISS": 4.88, "r²SCAN": 3.68}, "distance_between_the_minima_u½Å": {"HSE06": 2.16, "DD-r²SCAN": 2.13, "HISS": 2.16, "r²SCAN": 2.12}, "longest_move_of_an_atom_Å": {"HSE06": 0.26, "DD-r²SCAN": 0.26, "HISS": 0.26, "r²SCAN": 0.26}, "part_of_each_relaxation_energy_from_ions_beyond_the_cell_eV": 0.21, "states": [{"charge": -1, "net_spin_μB": 1, "structure_in_HSE06": "One P lies between the sites, with 2 N at 1.73 to 1.76 Å. One P lies on a 4-fold site of Si, with 4 N at 1.53 to 1.70 Å. A 4-fold site of Si is empty, 1.67 Å from the P and 2.96 Å from the P. Those two atoms are 4.57 Å apart.", "relaxation_energy_eV": {"HSE06": 1.33, "DD-r²SCAN": 1.38, "HISS": 1.44, "r²SCAN": 1.28}, "phonon_energy_meV": {"HSE06": 45, "DD-r²SCAN": 46, "HISS": 47, "r²SCAN": 44}, "Huang_Rhys_factor": {"HSE06": 27.0, "DD-r²SCAN": 27.0, "HISS": 28.0, "r²SCAN": 26.0}}, {"charge": -2, "net_spin_μB": 0, "structure_in_HSE06": "One P lies between the sites, with 2 N at 1.78 to 1.79 Å and 1 Si at 2.22 Å. One P lies on a 4-fold site of Si, with 4 N at 1.53 to 1.70 Å. A 4-fold site of Si is empty, 1.80 Å from the P and 2.96 Å from the P. Those two atoms are 4.69 Å apart.", "relaxation_energy_eV": {"HSE06": 1.29, "DD-r²SCAN": 1.33, "HISS": 1.34, "r²SCAN": 1.27}, "phonon_energy_meV": {"HSE06": 52, "DD-r²SCAN": 54, "HISS": 55, "r²SCAN": 52}, "Huang_Rhys_factor": {"HSE06": 22.0, "DD-r²SCAN": 22.0, "HISS": 22.0, "r²SCAN": 22.0}}], "electron_capture": {"reaction": "P_Si–P_Si(-1) + e⁻ → P_Si–P_Si(-2)", "centre": "repulsive", "energy_released_eV": {"HSE06": 1.49, "DD-r²SCAN": 2.03, "HISS": 1.74, "r²SCAN": 1.31}, "barrier_on_the_curves_eV": {"HSE06": 0.01, "HISS": 0.05, "r²SCAN": 0.0}, "Marcus's_barrier_eV": {"HSE06": 0.01, "DD-r²SCAN": 0.08, "HISS": 0.02, "r²SCAN": 0.0}, "emitted_light_eV": {"HSE06": 0.19, "DD-r²SCAN": 0.69, "HISS": 0.41}, "absorbed_light_that_frees_the_carrier_eV": {"HSE06": 2.82, "DD-r²SCAN": 3.41, "HISS": 3.18, "r²SCAN": 2.59}, "direct_multiphonon_cross_section_at_300_K_cm²": {"HSE06": 6.8e-19, "DD-r²SCAN": 6e-20, "HISS": 3.2e-19, "r²SCAN": 8e-19}, "its_range_among_the_hybrids_in_decades": 1.1, "in_HSE06": {"coupling_eV_per_u½Å": 0.0073, "coupling_taken_at": "P_Si–P_Si(-2)", "Sommerfeld_factor_at_300_K": 0.0019, "coefficient_at_300_K_cm³_per_s": 9.3e-12, "cross_section_cm²": {"150 K": 1e-19, "450 K": 1.5e-18}, "its_activation_energy_near_300_K_eV": 0.06}}, "hole_capture": {"reaction": "P_Si–P_Si(-2) + h⁺ → P_Si–P_Si(-1)", "centre": "attractive", "energy_released_eV": {"HSE06": 4.28, "DD-r²SCAN": 4.92, "HISS": 4.88, "r²SCAN": 3.68}, "barrier_rests_on_an_extended_curve_in": "HSE06, DD-r²SCAN and HISS", "barrier_on_the_curves_eV": {"HSE06": "over 2.5", "DD-r²SCAN": "over 2.5", "HISS": "over 2.5"}, "Marcus's_barrier_eV": {"HSE06": 1.67, "DD-r²SCAN": 2.33, "HISS": 2.2, "r²SCAN": 1.14}, "emitted_light_eV": {"HSE06": 2.95, "DD-r²SCAN": 3.54, "HISS": 3.44, "r²SCAN": 2.4}, "its_width_at_0_K_eV": {"HSE06": 0.64, "DD-r²SCAN": 0.66, "HISS": 0.68, "r²SCAN": 0.63}, "absorbed_light_that_frees_the_carrier_eV": {"HSE06": 5.57, "DD-r²SCAN": 6.26, "HISS": 6.22, "r²SCAN": 4.95}, "doubts_on_the_cross_section": "In HSE06 the capture releases over three times its relaxation energy, where one vibration gives far too little, and other routes usually take over. An attractive centre often captures much faster through its hydrogen-like states.", "direct_multiphonon_cross_section_at_300_K_cm²": {"HSE06": "under 1e-24", "DD-r²SCAN": "under 1e-24", "HISS": "under 1e-24", "r²SCAN": 4.4e-22}, "in_HSE06": {"coupling_eV_per_u½Å": 0.075, "coupling_taken_at": "P_Si–P_Si(-1)", "Sommerfeld_factor_at_300_K": 41.0}}, "agreement_between_methods": {"the_level_lies": {"in the gap's upper half": "HSE06, DD-r²SCAN, HISS and r²SCAN"}, "the_lower_barrier_on_the_curves_is": {"the electron's": "HSE06, DD-r²SCAN, HISS and r²SCAN"}, "the_electron's_capture_is": {"inverted": "HSE06, DD-r²SCAN, HISS and r²SCAN"}, "the_hole's_capture_is": {"inverted": "HSE06, DD-r²SCAN, HISS and r²SCAN"}, "range_of_λ_among_the_hybrids_as_percent_of_its_mean": 6}, "atoms_in_HSE06": {"orbital_that_takes_the_carrier": "By Löwdin's projections at x = 0.5 and one k-point, which can make like atoms differ, it has 59% on P1 (mostly p), 7% on N7 (mostly p) and 6% on Si1 (mostly p), and 2% on the half of the atoms that is furthest from the defect.", "bonds_and_near_distances_that_change_most_Å_from_-1_to_-2": ["Si1–P1 2.587 → 2.225", "Si1–N10 1.721 → 1.813", "N5–P1 1.733 → 1.787", "N5–Si2 1.728 → 1.683", "Si1–N8 1.744 → 1.778", "N9–Si1 1.740 → 1.772"], "columns": "atom | place at x = 0, in Å from the defect's middle | move to x = 1, in Å | moments at x = 0 and 1, in μB | Bader charges likewise", "nearest_atoms": ["P1 | 1.47 1.45 0.22 | -0.02 0.15 0.22 | 0.50 0.00 | 1.34 0.66", "P2 | -1.63 -1.90 -0.11 | 0.00 0.00 0.00 | 0.00 0.00 | 3.58 3.58", "N1 | -1.55 -0.37 -0.10 | -0.01 -0.01 0.00 | 0.00 0.00 | -2.22 -2.22", "N2 | -0.12 -2.66 -0.11 | 0.00 0.00 0.00 | 0.00 0.00 | -2.32 -2.32", "N3 | -2.40 -2.49 -1.50 | 0.00 0.00 0.00 | 0.00 0.00 | -2.32 -2.32", "N4 | -2.40 -2.49 1.29 | 0.00 -0.01 0.00 | 0.00 0.00 | -2.32 -2.32", "N5 | -0.04 2.25 -0.07 | -0.07 -0.02 -0.08 | 0.06 0.00 | -2.33 -2.25", "N6 | 1.15 0.14 1.35 | -0.02 -0.02 0.04 | 0.06 0.00 | -2.27 -2.27", "N7 | 1.07 -0.10 -1.66 | -0.04 -0.12 -0.06 | 0.09 0.00 | -2.23 -2.29", "Si1 | -0.06 3.19 1.37 | 0.13 -0.12 -0.01 | 0.06 0.00 | 3.18 3.13", "Si2 | -0.06 3.12 -1.56 | 0.00 -0.01 -0.02 | 0.02 0.00 | 3.18 3.18", "N8 | 1.32 4.25 1.36 | -0.03 0.11 0.00 | 0.03 0.00 | -2.40 -2.39", "N9 | -0.04 2.21 2.81 | -0.07 -0.03 0.07 | 0.01 0.00 | -2.40 -2.39", "N10 | -1.46 4.20 1.37 | 0.06 -0.05 0.01 | 0.00 0.00 | -2.40 -2.38"]}, "curves_in_HSE06": {"columns": "x | Q in u½Å | the cell's energy in eV above its own minimum, of P_Si–P_Si(-1) | of P_Si–P_Si(-2). Brackets mark a point that the curve leaves out, as one charge's electrons are changing their state there or before it, and a dash one that wasn't obtained.", "points": ["-1.48 | -3.18 | 2.549 | –", "-1.08 | -2.33 | 1.396 | (3.686)", "-0.72 | -1.55 | 0.610 | 2.719", "-0.36 | -0.77 | 0.146 | 1.832", "0.00 | 0.00 | 0.000 | 1.087", "0.25 | 0.54 | 0.069 | 0.658", "0.50 | 1.08 | 0.274 | 0.317", "0.75 | 1.62 | 0.622 | 0.087", "1.00 | 2.16 | 1.127 | 0.000", "1.33 | 2.86 | 2.061 | 0.181", "1.58 | 3.41 | 3.054 | 0.634", "1.83 | 3.95 | 4.319 | 1.435", "2.08 | 4.48 | (5.882) | 2.639"]}, "host_crystal": {"primitive_cell_Å": ["0.0000 0.0000 -2.9061", "3.8027 -6.5865 0.0000", "-7.6055 0.0000 0.0000"], "supercell_matrix": [[0, 2, 1], [0, 1, -1], [-4, -1, 0]], "nearest_image_Å": 13.2, "means_over_directions_in_r²SCAN": {"optical_permittivity": 4.02, "static_permittivity": 7.75, "mean_longitudinal_optical_phonon_meV": 130}, "masses_of_one_band_and_valley_in_HSE06": {"electron": {"density_of_states": 0.71, "harmonic_mean": 0.47}, "hole": {"density_of_states": 1.0, "harmonic_mean": 0.96}}}, "notes_on_the_results": {"notes_with_values_in_HSE06_unless_they_name_another_method": ["In P_Si–P_Si(-1), P has left its site.", "P_Si–P_Si(-1) is never the lowest charge (a negative U), by at least 0.29 eV: 0 and -2 are equal at 4.57 eV from the valence band's edge.", "In P_Si–P_Si(-2), P has left its site."]}, "run_times": ["HSE06 relaxation and search for lower electronic states in our DFT code, 3 runs (168 atoms): 19 to 23 s each on one H100.", "HSE06 in our DFT code: both charges' relaxations, the points of both curves, and the searches for lower electronic states (168 atoms): 119 s on one H100.", "HSE06 relaxation of the perfect supercell, and band edges in the primitive cell, in our DFT code (168 atoms): 27 s on one H200.", "HSE06 electron–phonon couplings with the band edges in our DFT code (168 atoms): 112 s on one H100.", "DD-r²SCAN in our DFT code: both charges' relaxations, the points of both curves, and the searches for lower electronic states (168 atoms): 177 s on one H100.", "DD-r²SCAN relaxation of the perfect supercell, and band edges in the primitive cell, in our DFT code (168 atoms): 17 s on one H200.", "HISS in our DFT code: both charges' relaxations, the points of both curves, and the searches for lower electronic states (168 atoms): 167 s on one H100.", "HISS relaxation of the perfect supercell, and band edges in the primitive cell, in our DFT code (168 atoms): 37 s on one H200.", "r²SCAN in our DFT code: both charges' relaxations, the points of both curves, and the searches for lower electronic states (168 atoms): 610 s on 32 vCPUs (AMD EPYC 9755).", "r²SCAN relaxation of the perfect supercell, and band edges in the primitive cell, in our DFT code (168 atoms): 12 s on 32 vCPUs (AMD EPYC)."]}